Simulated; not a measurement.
{"property": "adsorption energy", "adsorbate": "Si(nPr)Cl3", "adsorbate_name": "trichloro(propyl)silane", "adsorbate_formula": "C3H7Cl3Si", "surface": "bare Mo(110)", "series": ["Adsorption of Si(nPr)Cl3 on the close-packed faces of bare metals, changing the metal", "Adsorption of Si(nPr)Cl3 on the metals, nitrides and oxides that meet in selective deposition, changing the surface"], "definition": "The energy of the slab with one adsorbate, less those of the relaxed clean slab and the free adsorbate, so that a negative one means binding. It has no zero-point, thermal or spin–orbit term.", "method": "Plane-wave PAW DFT in our DFT code, with a dipole correction and Gaussian smearing of 0.2 eV, extrapolated to none. r²SCAN+rVV10 relaxed the slabs at a cutoff of 570 eV with a Γ-centred 3×3 mesh. rev-vdW-DF2 and vdW-DF2 each relaxed the lowest structure and its references again, with no search of its own (so a looser form may be lower in it) and with the slab scaled to its own lattice, at 510 eV (570 for vdW-DF2). VASP 6.6.1 repeated the main single points at 600 eV, from two starts of the spins and with a free moment. In at least one of VASP's single points the second start didn't finish, so the first was taken. The free adsorbate is in a box, at Γ with 0.01 eV of smearing, relaxed from a conformer that the learned potential OrbMol chose. Our DFT code's cutoffs are the middle of a smooth edge, and its single points have its search for lower electronic states. The slab's runs have no spin.", "slab": "The slab was cut from the bulk crystal, with 4 atomic layers. The lowest 2 are held at the bulk's places. Its cell has 64 Mo, and one adsorbate on one side, which is 0.89 per nm².", "search": "The learned potential PET-MAD with D3 and another learned potential proposed poses from 240 starts and 48 further moves. DFT took a few steps in 13 trials, and went on to relax 6. The search was for the whole molecule, and didn't look for its reactions, whose products may lie much lower. Starts were put in contact, so a barrier may lie between the gas and a structure here.", "known_errors": "Against 16 measured energies of NH₃ and small organic molecules on Cu, Ag, Au and Pt, r²SCAN+rVV10 failed our check. It missed them by 0.22 eV on average (31% of their mean), always binding too strongly, and changes between like cases by 0.22 eV (42%). The other methods' errors in the energies were 11% in rev-vdW-DF2, 34% in vdW-DF2 and 55% in RPBE (4 cases). None of those adsorbates had Cl or Si. Against the RPA on its own structures, on Cu, Ru, Mo and TiN, r²SCAN+rVV10 bound molecules more strongly by 0.42 eV on average (44%, in 38 cases), and atoms and radicals by 0.45 eV (12%, in 17). rev-vdW-DF2 did so by 21% and 13%. In 70 random cases, two searches that were at least as thorough as this one differed by over 0.05 eV in five (by up to 1.2 eV, or about 50%), and in a sixth only one of them found a minimum with the molecule whole. So a lower structure is missed in a few per cent or more. In 25 cases, 1.3 to 2 times the area moved the energy by 0.02 eV on average (1%), and 0.19 at most. On ten metallic faces two more held layers moved CO's and O's energies by 0.06 eV on average (2%), and by 0.13 at most.", "adsorption_energy_eV": {"r²SCAN+rVV10": -1.02, "rev-vdW-DF2": -0.89, "vdW-DF2": -0.57, "r²SCAN+rVV10 in VASP": -1.03}, "agreement": "The 3 functionals agree on the sign. They span 0.45 eV, or 44% of r²SCAN+rVV10's value.", "lower_product_from_another_start": {"about": "So in r²SCAN+rVV10 the whole adsorbate is at best metastable. The barrier to this wasn't calculated and may be high, and other products may lie lower.", "binding": "It is split into C3H7Si (bonded to the surface's Mo) and 3 × Cl (bonded to the surface's Mo). Within the adsorbate 3 Si–Cl bonds opened.", "energy_from_the_same_zero_eV": {"r²SCAN+rVV10": -5.9, "rev-vdW-DF2": -5.46, "vdW-DF2": -4.22}}, "log10_of_the_desorption_rate_per_s": {"about": "Only an estimate, which takes the binding energy for the barrier. Its prefactor of 1e16 per second is assumed, and could be off by two or three powers of ten. Each 0.1 eV of error in the energy is about another, and r²SCAN+rVV10 mostly binds too strongly, so the true rate is probably higher, and may lie outside the range. A reaction may come first.", "150 °C": {"r²SCAN+rVV10": 4, "range_over_the_functionals": [4, 9]}, "300 °C": {"r²SCAN+rVV10": 7, "range_over_the_functionals": [7, 11]}}, "in_r²SCAN+rVV10": {"geometry": {"about": "A bond here is a distance within 0.4 Å of the sum of two covalent radii, or 0.3 Å with H.", "binding": "2 of its Cl are each bonded to 1 Mo of the surface.", "bonds_to_the_surface": {"adsorbate Cl (which had bonds to 1 Si) to surface Mo": {"ang": [2.71, 2.73], "bond_index_ICOBI": [0.19, 0.18]}}, "height_of_its_lowest_Cl_over_the_outermost_Mo_ang": 2.75, "its_most_changed_bonds_free_and_adsorbed_ang": {"Si–Cl": [[2.04, 2.078], [2.042, 2.078], [2.041, 2.037]]}, "largest_move_in_the_slab_but_for_H_ang": {"Mo": 0.07}, "shortest_distance_to_its_periodic_images_ang": 4.55}, "parts_of_the_energy_eV": {"straining_the_slab": 0.07, "straining_the_adsorbate": 0.05, "between_its_periodic_images_without_the_slab": -0.02, "joining_the_two_in_those_shapes": -1.12}, "rVV10's_term_within_the_whole_eV": -0.63, "bader_charges_e": {"net_on_the_adsorbate's_atoms": -0.15, "at_its_closest_bonds_before_and_after": {"adsorbate Cl (which had bonds to 1 Si)": [-0.78, -0.8], "surface Mo": [-0.07, 0.06]}}, "dipole_of_the_free_adsorbate_debye": 2.16, "work_function_clean_and_covered_eV": [4.74, 3.87], "d_band_centre_of_the_clean_site_from_the_fermi_level_eV": {"Mo": -0.22}, "other_relaxed_structures": [{"binding": "2 of its Cl are each bonded to 1 Mo of the surface.", "closest_bonds": ["adsorbate Cl (which had bonds to 1 Si) to surface Mo, 2.73 Å", "adsorbate Cl (which had bonds to 1 Si) to surface Mo, 2.75 Å"], "energy_from_the_same_zero_eV": -0.99}, {"binding": "2 of its Cl are each bonded to 1 Mo of the surface.", "closest_bonds": ["adsorbate Cl (which had bonds to 1 Si) to surface Mo, 2.71 Å", "adsorbate Cl (which had bonds to 1 Si) to surface Mo, 2.76 Å"], "energy_from_the_same_zero_eV": -0.93}], "structure": {"about": "In Å, from the slab's nearest atom, with z along the outward normal.", "cell_ang": [[10.891, 0.0, 0.0], [-3.63, 10.268, 0.0], [0.0, 0.0, 28.0]], "adsorbate": ["Si 1.36 -0.90 3.68", "C -0.91 2.62 3.91", "C 0.32 1.73 3.90", "C -0.05 0.27 3.60", "H -1.61 2.32 4.69", "H -1.44 2.57 2.95", "H -0.64 3.67 4.07", "H 1.02 2.08 3.13", "H 0.84 1.79 4.86", "H -0.53 0.20 2.60", "H -0.80 -0.10 4.31", "Cl 0.94 -2.74 2.82", "Cl 3.07 -0.14 2.78", "Cl 1.89 -1.28 5.61"], "nearest_atoms_of_the_slab": ["Mo 0.00 0.00 0.00", "Mo 2.74 0.00 0.10", "Mo 0.92 -2.58 0.10", "Mo -0.90 2.56 0.02", "Mo 1.83 2.57 0.02", "Mo -2.71 -0.01 0.02", "Mo -3.61 2.55 0.03", "Mo 5.49 -0.01 0.01", "Mo 3.67 -2.60 0.00", "Mo 1.83 -5.16 0.01"]}}, "as_the_other_functionals_relaxed_it": {"rev-vdW-DF2": {"lattice_longer_by_percent": 0.1, "bond_from_its_Cl_to_Mo_ang": 2.69}, "vdW-DF2": {"lattice_longer_by_percent": 2.7, "binding": "Its Cl is near enough to the surface's Mo for a long or partial bond.", "distance_from_its_Cl_to_Mo_ang": 3.13}}, "orbital_levels_from_the_vacuum_eV": {"about": "An empty level within 1.2 eV of the vacuum is left out.", "r²SCAN+rVV10": {"free_adsorbate": {"highest_filled": -7.87}}}, "runs_below": "They are those on the slab with its adsorbate, and any that ran out of memory. The references' had like inputs, and are left out with their warnings. The first steps were stopped after six on purpose, which our DFT code can call a failure.", "run_times": ["relaxations with a learned potential, and not DFT (78 atoms): 71 s on one shared H100.", "search for poses with the learned potential PET-MAD-S 1.6.0 and D3 (78 atoms): 653 s on 16 vCPUs (AMD EPYC).", "r²SCAN+rVV10 first steps from several poses in our DFT code, 4 runs (78 atoms): 833 to 1,959 s each on 8 vCPUs (AMD EPYC).", "r²SCAN+rVV10 relaxation in our DFT code, 5 runs (78 atoms): 276 to 2,132 s each on 8 vCPUs (AMD EPYC, Intel Xeon).", "run in our DFT code that needed more memory, 3 runs: 310 to 632 s each on 8 vCPUs (AMD EPYC).", "r²SCAN+rVV10 single point in our DFT code (78 atoms): 440 s on 16 vCPUs (AMD EPYC).", "r²SCAN+rVV10 single point in our DFT code, 3 runs (78 atoms): 442 to 596 s each on 8 vCPUs (AMD EPYC).", "rev-vdW-DF2 relaxation in our DFT code, 2 runs (78 atoms): 436 to 1,121 s each on 8 vCPUs (AMD EPYC).", "rev-vdW-DF2 single point in our DFT code, 2 runs (78 atoms): 122 to 153 s each on 8 vCPUs (AMD EPYC).", "vdW-DF2 relaxation in our DFT code (78 atoms): 888 s on 16 vCPUs (AMD EPYC).", "vdW-DF2 single point in our DFT code, 2 runs (78 atoms): 87 to 93 s each on 16 vCPUs (AMD EPYC).", "vdW-DF2 relaxation in our DFT code (78 atoms): 1,263 s on 8 vCPUs (AMD EPYC)."]}